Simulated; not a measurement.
{"material": "amorphous As₃₈Sb₂₃Te₃₉", "family": "selector and phase-change alloys", "design": {"base": "Sb", "second": "Te", "second_percent": 39, "third": "As", "third_percent": 38, "fourth": null, "fourth_percent": 0}, "nominal_atomic_percent": {"As": 38.0, "Sb": 23.0, "Te": 39.0}, "method": "One cell of this glass, which learned potentials quenched from the melt and DFT then relaxed. One cell's values scatter about the glass's. The melts were cooled under a load, which was chosen to bring six trial glasses near their measured densities. So fast a quench leaves more disorder than a real glass has, and the composition may really crystallise or unmix. VASP then calculated the cells in r²SCAN+rVV10 at one k-point, without spin. A learned potential proposes how the ions follow a strain or a field, and directions in which it slides are pinned. That can leave one cell's modulus a fifth too high. The moduli are Voigt's averages, an upper bound. Neighbours are counted within 0.4 Å of the sum of their covalent radii but not across four-membered rings, and their means are over the atoms. The mean bond length averages each kind of bond's median. The formation energy is from the elements' crystals and molecules, with no correction. The electrons' responses are plain r²SCAN's. The spectrum is of independent electrons on a finer mesh, with the empty bands raised by HSE06's shift. Tauc's line is fitted where α is 100,000 to 400,000 per cm. The index is at 1550 nm, from that spectrum alone. The index leaves out the defects' absorption, below the Tauc gap or under 0.25 eV in r²SCAN. A nearly gapless cell's index can be a fifth from the others'.", "check_against_measurements": {"summary": "Against measurements on chalcogenide films and glasses, this method's mean error, and its root-mean-square error in a change, were: density 3% low and 4% (32 cases, and 1 with no value); Young's modulus 14% low and 20% (32 cases); index 7% high and 11% (18 cases); dielectric constant κ 4% high and 24% (8 cases, and 2 with no value); Tauc gap 22% low and 29% (27 cases). Over amorphous materials of all sorts, they were 1% high and 2% for 50 bond lengths, and 1% high and 13% for 53 coordination numbers. Between like materials the Tauc gap did no better than predicting no change. There were too few cases to judge dielectric constant κ. No formation energy or thermal conductivity was compared.", "properties": {"density": {"bar": "met", "least_change_taken_as_resolved": "10%"}, "Young's modulus": {"bar": "missed, with an error in a change of 20%, against a bar of 13% and 44% for predicting no change", "least_change_taken_as_resolved": "22%"}, "refractive index": {"bar": "missed, with an error in a change of 11%, against a bar of 3.5% and 22% for predicting no change", "least_change_taken_as_resolved": "13%"}, "mean bond length": {"bar": "missed, with an error in a change of 2.7% among films, against a bar of 2% and 22% for predicting no change", "least_change_taken_as_resolved": "4%"}, "mean coordination number": {"bar": "missed, with an error in a change of 13% (15% among films), against a bar of 10% and 69% for predicting no change", "least_change_taken_as_resolved": "17%"}}, "failed": {"Tauc gap, between like materials": "an error in a change of 29%, against a bar of 9% and 24% for predicting no change"}}, "atoms_in_the_cell": {"As": 39, "Sb": 23, "Te": 40}, "density_g_per_cm3": 5.601, "youngs_modulus_gpa": 23.564, "mean_coordination": 2.667, "mean_bond_length_angstrom": 2.712, "formation_energy_ev_per_atom": 0.08, "refractive_index": 4.937, "tauc_gap_ev": 0.561, "bulk_modulus_gpa": 19.164, "shear_modulus_gpa": 9.098, "hse06_gap_between_levels_at_gamma_ev": 0.639, "failures": ["It gave no response to a field. The electrons didn't reach self-consistency."], "structure_from_the_learned_potential": {"cubic_cell_side_angstrom": 14.565, "positions_angstrom": {"As": [[3.588, 12.87, 7.322], [1.399, 13.242, 3.707], [11.118, 3.805, 13.768], [14.23, 2.714, 11.308], [7.423, 7.398, 4.684], [1.106, 13.355, 1.31], [4.52, 7.431, 12.573], [8.35, 3.9, 5.557], [5.398, 1.405, 13.443], [10.12, 12.426, 11.786], [11.392, 11.096, 0.663], [1.473, 14.424, 9.85], [14.179, 5.853, 13.459], [0.365, 6.565, 6.0], [12.053, 5.469, 12.166], [8.044, 13.655, 11.404], [1.666, 13.195, 12.02], [10.804, 7.449, 12.897], [7.888, 5.267, 3.538], [9.277, 14.503, 9.413], [9.309, 8.826, 3.932], [3.405, 12.926, 0.373], [4.588, 12.827, 5.056], [3.964, 7.221, 5.192], [8.069, 1.923, 8.497], [2.068, 2.039, 11.016], [3.195, 0.228, 4.369], [5.518, 1.905, 1.26], [1.959, 0.868, 13.215], [7.734, 3.088, 10.617], [2.284, 0.327, 6.708], [2.921, 11.264, 4.048], [1.709, 7.856, 4.329], [9.755, 8.165, 1.619], [3.452, 7.501, 8.767], [5.413, 7.901, 3.302], [11.742, 9.093, 11.284], [14.062, 1.4, 13.416], [5.278, 3.817, 13.094]], "Sb": [[5.449, 5.607, 1.893], [10.225, 5.552, 2.183], [14.512, 8.518, 7.869], [13.481, 10.222, 13.708], [11.165, 10.889, 6.159], [8.328, 6.668, 12.092], [12.315, 7.296, 9.315], [6.185, 6.633, 8.889], [9.693, 0.164, 4.18], [2.759, 6.194, 10.978], [5.948, 0.462, 7.728], [0.434, 11.179, 9.334], [0.3, 2.967, 7.62], [9.945, 10.509, 9.785], [11.678, 3.548, 5.243], [3.134, 9.723, 12.523], [8.161, 1.289, 13.171], [7.239, 8.874, 7.426], [6.103, 12.05, 10.201], [13.339, 14.329, 6.138], [2.658, 4.036, 13.734], [2.892, 2.382, 1.558], [7.234, 11.106, 0.934]], "Te": [[5.428, 11.453, 12.908], [13.492, 7.187, 1.067], [6.073, 4.753, 6.718], [3.513, 10.019, 9.733], [14.336, 2.34, 4.812], [8.486, 4.432, 14.01], [13.514, 9.61, 5.411], [10.874, 2.235, 2.677], [9.136, 5.18, 9.763], [14.018, 3.384, 0.56], [13.644, 12.684, 12.25], [11.751, 6.292, 4.414], [8.703, 14.014, 0.925], [3.617, 4.219, 3.638], [7.363, 8.127, 0.55], [4.068, 10.702, 1.684], [5.305, 13.953, 1.921], [13.469, 0.665, 9.832], [8.28, 12.647, 7.814], [11.012, 1.855, 12.039], [7.423, 9.239, 10.456], [10.812, 0.923, 6.691], [10.328, 8.178, 7.51], [0.5, 7.836, 11.485], [8.135, 11.137, 3.68], [3.89, 2.325, 7.232], [9.418, 10.576, 13.49], [4.856, 0.072, 10.353], [12.215, 12.866, 4.028], [7.164, 1.699, 4.769], [11.423, 13.697, 0.243], [5.15, 3.765, 10.476], [1.109, 5.822, 2.695], [2.149, 5.143, 7.181], [12.322, 12.137, 8.486], [4.64, 9.567, 6.256], [12.486, 4.304, 8.083], [0.32, 10.86, 1.548], [3.124, 6.748, 0.201], [1.306, 11.669, 6.667]]}}, "structure_relaxed_by_dft": {"cubic_cell_side_angstrom": 14.751, "positions_angstrom": {"As": [[3.306, 12.981, 7.446], [1.528, 13.411, 3.818], [11.582, 4.062, 14.269], [14.688, 2.669, 11.634], [7.408, 7.686, 4.744], [1.118, 13.499, 1.427], [4.58, 7.478, 12.607], [8.399, 4.195, 5.801], [5.726, 1.57, 13.695], [10.222, 12.62, 11.925], [11.361, 11.452, 0.785], [1.416, 14.403, 10.038], [14.427, 6.07, 13.469], [0.383, 6.602, 5.891], [12.242, 5.587, 12.364], [8.038, 13.744, 11.491], [1.576, 13.175, 12.241], [10.956, 7.618, 12.975], [7.904, 5.498, 3.729], [9.326, 14.6, 9.511], [9.281, 9.063, 3.89], [3.361, 12.97, 0.402], [4.598, 12.89, 5.264], [3.905, 7.418, 5.174], [8.141, 1.869, 8.581], [2.284, 1.736, 11.158], [3.34, 0.194, 4.461], [5.649, 1.824, 1.346], [2.295, 0.56, 13.346], [7.742, 2.992, 10.733], [2.274, 0.376, 6.742], [2.98, 11.347, 4.185], [1.635, 8.042, 4.272], [9.755, 8.348, 1.608], [3.557, 7.448, 8.848], [5.383, 8.076, 3.302], [11.95, 9.185, 11.272], [14.544, 1.341, 13.741], [5.514, 3.99, 13.309]], "Sb": [[5.563, 5.74, 1.944], [10.166, 5.716, 2.223], [14.196, 8.428, 7.772], [13.455, 10.576, 14.066], [11.25, 11.373, 6.184], [8.55, 6.601, 12.214], [11.869, 7.364, 9.255], [6.237, 6.541, 9.072], [9.827, 0.367, 4.382], [2.795, 6.156, 11.07], [6.093, 0.394, 7.631], [0.336, 10.879, 9.207], [0.384, 3.071, 7.833], [10.125, 10.725, 9.996], [11.926, 3.723, 5.311], [3.186, 9.794, 12.563], [8.472, 1.452, 13.315], [7.341, 8.897, 7.764], [6.373, 12.046, 10.241], [13.548, 14.671, 6.299], [2.862, 4.032, 13.923], [2.979, 2.411, 1.565], [7.081, 11.278, 0.877]], "Te": [[5.369, 11.635, 12.905], [13.753, 7.356, 0.928], [6.005, 4.845, 6.793], [3.442, 9.991, 9.737], [14.573, 2.423, 4.987], [8.816, 4.185, 14.287], [13.376, 9.67, 5.391], [11.028, 2.421, 2.872], [9.315, 5.002, 9.975], [14.508, 3.179, 0.799], [13.72, 12.937, 12.479], [11.977, 6.378, 4.239], [8.861, 14.49, 0.928], [3.666, 4.326, 3.59], [7.373, 8.328, 0.493], [4.098, 10.726, 1.73], [5.285, 14.029, 1.897], [13.719, 0.747, 10.118], [8.447, 12.892, 7.702], [11.634, 1.959, 12.778], [7.765, 9.137, 10.741], [11.01, 1.118, 6.872], [10.227, 8.46, 7.244], [0.453, 7.785, 11.527], [8.052, 11.325, 3.61], [3.93, 2.273, 7.487], [9.526, 10.83, 13.695], [4.916, 14.477, 10.181], [12.46, 13.268, 4.12], [7.359, 1.976, 4.885], [11.527, 14.027, 0.226], [5.176, 3.652, 10.694], [1.079, 6.017, 2.603], [2.201, 5.203, 7.081], [12.52, 12.325, 8.568], [4.606, 9.643, 6.361], [12.848, 4.458, 8.304], [0.341, 10.997, 1.573], [3.252, 6.765, 0.129], [1.051, 11.821, 6.636]]}}, "run_times": ["melt and quench on a learned NEP in LAMMPS, and an anneal on PET-MAD-S 1.6, 6 runs (98 to 102 atoms): 696 to 1,006 s each on 4 vCPUs (AMD EPYC).", "r²SCAN+rVV10 relaxation in VASP, 6 runs (98 to 102 atoms): 319 to 2,873 s each on 16 vCPUs (AMD EPYC).", "r²SCAN response to a field in VASP, 3 runs (98 to 102 atoms): 2,014 to 5,743 s each on 16 vCPUs (AMD EPYC).", "r²SCAN+rVV10 force constants in VASP, 3 runs (98 to 102 atoms): 355 to 611 s each on 16 vCPUs (AMD EPYC, Intel Xeon).", "r²SCAN+rVV10 elastic constants in VASP, 6 runs (98 to 102 atoms): 702 to 1,881 s each on 16 vCPUs (AMD EPYC).", "HSE06 levels in VASP, 4 runs (98 to 102 atoms): 142 to 252 s each on 16 vCPUs (AMD EPYC).", "r²SCAN optical spectrum in VASP, 4 runs (98 to 102 atoms): 382 to 682 s each on 16 vCPUs (AMD EPYC).", "r²SCAN response to a field in VASP, with no result: 14,195 s on 16 vCPUs (Intel Xeon)."]}